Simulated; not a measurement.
{"formula": "C28H32N2O4S4", "space_group": "P-1", "property": "effective masses", "method": {"name": "r²SCAN+rVV10 without spin–orbit coupling or phonons, as the bare bands' conductivity masses, averaged over each edge's carriers at 300 K", "program": "The DFT code and BoltzTraP2 26.3.1"}, "notes": ["A carrier's mass is the harmonic mean over directions.", "The distance to the next band is the least at one k-point, among the states within 0.1 eV of the edge.", "A density-of-states mass gives the effective density of states at 300 K, and can lie under the conductivity mass where a band isn't parabolic.", "Values are capped at 50 mₑ. A heavier mass is only rough, and the interpolation's noise can make it far too light.", "Coordinates of k are in the reciprocal axes of the conventional cell.", "The remaining notes are on the crystal's structure and ground state.", "In a crystal of molecules, the gap in r²SCAN+rVV10 was typically 35 to 45% narrower than by G₀W₀ in our tests."], "values": {"electron_mass_mₑ": 16, "electron_masses_by_direction_mₑ": {"at 3° from b": 9.5, "at 14° from a": 16, "at 3° from the normal to the ab plane": 48}, "electron_density_of_states_mass_mₑ": 15, "effective_density_of_conduction_states_at_300_K_per_cm3": 1.5e+21, "conduction_bottom_at": "zone-boundary point k = (0.5, 0, 0)", "distance_to_the_next_conduction_band_eV": 0.0, "hole_mass_mₑ": 19, "hole_masses_by_direction_mₑ": {"at 5° from a": 7.3, "at 18° from [1−1−1]": "over 50", "at 17° from the normal to the ac plane": "over 50"}, "hole_density_of_states_mass_mₑ": 12, "effective_density_of_valence_states_at_300_K_per_cm3": 1.1e+21, "valence_top_at": "zone-boundary point k = (0.5, 0, 0)", "distance_to_the_next_valence_band_eV": 0.03}, "structure": {"cell": {"a": 8.278, "b": 8.675, "c": 10.415, "alpha": 70.87, "beta": 67.74, "gamma": 76.7}, "sites": [["C", "2i", -0.0035, 0.0927, 0.2447], ["C", "2i", 0.0038, 0.0451, 0.1159], ["C", "2i", 0.0065, 0.1177, 0.871], ["C", "2i", 0.0122, 0.1622, 0.9855], ["C", "2i", 0.2785, 0.3913, 0.2425], ["C", "2i", 0.307, 0.1681, 0.1407], ["C", "2i", 0.3335, 0.5113, 0.2727], ["C", "2i", 0.3621, 0.951, 0.3916], ["C", "2i", 0.3613, 0.2447, 0.5975], ["C", "2i", 0.3933, 0.2891, 0.16], ["C", "2i", 0.3698, 0.5785, 0.8643], ["C", "2i", 0.4399, 0.7853, 0.4675], ["C", "2i", 0.4281, 0.6962, 0.8947], ["C", "2i", 0.5125, 0.524, 0.2185], ["H", "2i", 0.0107, 0.2104, 0.7706], ["H", "2i", 0.0212, 0.9826, 0.3274], ["H", "2i", 0.0222, 0.2894, 0.9725], ["H", "2i", 0.1354, 0.8469, 0.709], ["H", "2i", 0.2406, 0.5905, 0.3368], ["H", "2i", 0.2214, 0.9752, 0.4471], ["H", "2i", 0.2308, 0.5656, 0.9046], ["H", "2i", 0.2981, 0.1575, 0.5821], ["H", "2i", 0.3372, 0.1786, 0.0264], ["H", "2i", 0.3083, 0.3682, 0.5499], ["H", "2i", 0.3199, 0.2289, 0.7132], ["H", "2i", 0.3369, 0.7761, 0.9587], ["H", "2i", 0.3768, 0.687, 0.4681], ["H", "2i", 0.4042, 0.7823, 0.5809], ["H", "2i", 0.4278, 0.0497, 0.3867], ["H", "2i", 0.4373, 0.3868, 0.7587], ["O", "2i", 0.0039, 0.264, 0.4567], ["O", "2i", 0.0561, 0.5209, 0.7458], ["N", "2i", 0.1185, 0.2103, 0.2061], ["S", "2i", 0.0634, 0.3432, 0.3036], ["S", "2i", 0.3926, 0.955, 0.2081]], "relaxed_in": "r²SCAN+rVV10", "starting_structure": "a measured one from the Crystallography Open Database"}, "ground_state": {"method": "r²SCAN+rVV10", "program": "dft", "energy_above_hull_meV_per_atom": 188, "magnetic_order": "none"}, "notes_on_the_results": {"notes": ["Holes, whose edge lies at the zone-boundary point k = (0.5, 0, 0): 7.29 mₑ at 5° from a, 63 at 18° from [1−1−1] and 170 at 17° from the normal to the ac plane, with a harmonic mean of 18.9. Their density-of-states mass, with all bands and valleys, is 12.3 mₑ. At the edge's own wavevector, the next band lies 0.18 eV lower. Among the states within 0.1 eV of the edge, that vertical distance falls to about 0.03 eV.", "The remaining notes are on the crystal's structure and ground state.", "Its volume ends 7% smaller than in the measured structure from which it began. The calculation leaves out thermal and zero-point expansion."], "on_the_method": {"known_error": "We have no test on crystals of molecules or on bands as narrow as its electrons' and holes', whose masses depend strongly on the functional, and whose real carriers often hop as small polarons."}}, "run_times": {"this_property": ["r²SCAN+rVV10 single point with band energies, 6 runs (70 atoms, 18 k-points): from 13 s (bands at 2 k-points) to 98 s (bands at 320 k-points) on 16 vCPUs, summing to 4.2 min.", "BoltzTraP2, band interpolation and Boltzmann transport (70 atoms, 7 bands, 339 irreducible k-points): 6 s on 4 vCPUs (AMD EPYC).", "Together these used 68 vCPU-minutes."]}}